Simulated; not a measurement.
{"formula": "Ca3SiO", "space_group": "Pm-3m", "property": "quasiparticle band gap", "method": {"name": "G₀W₀ from HSE06, without phonons or spin–orbit coupling", "program": "dft", "known_error": "In our tests on six crystals whose gaps in r²SCAN are too narrow to start from, G₀W₀ from HSE06 without spin–orbit coupling was 0.1 to 0.5 eV wider than the measured gap."}, "notes": ["The DFT code gives the quasiparticle levels, and our own scripts extrapolate them in plane waves and k-points and interpolate them onto a denser mesh of k-points."], "caution": "Some of these results are doubtful; see the notes after them.", "values": {"band_gap_eV": 0.82, "gap_type": "direct", "valence_top_at": "Γ", "conduction_bottom_at": "Γ", "least_direct_gap_eV": 0.82, "numerical_error_eV": 0.05, "quasiparticle_weight_at_valence_top": 0.73, "quasiparticle_weight_at_conduction_bottom": 0.74, "gap_between_the_same_states_in_HSE06_eV": 0.46, "gap_between_the_same_states_with_bare_exchange_eV": 4.7}, "measured": ["Measured on Ca3SiO (Pnma): band gap 0.87 eV (powder, diffuse reflectance)."], "structure": {"cell": {"a": 4.696}, "sites": [["Ca", "3c", 0, 0.5, 0.5], ["Si", "1a", 0, 0, 0], ["O", "1b", 0.5, 0.5, 0.5]], "relaxed_in": "r²SCAN", "starting_structure": "a calculated one from the Open Quantum Materials Database"}, "ground_state": {"method": "r²SCAN", "program": "dft", "energy_above_hull_meV_per_atom": 0, "band_gap_eV": 0.18, "magnetic_order": "none"}, "notes_on_the_results": {"notes": ["Those differ slightly, which adds to the error of any difference between the runs, and can by itself fail a check.", "On 256 k-points, with the screening and the empty bands cut off at 100 eV, G₀W₀'s gap is an unconverged 0.83 eV. Extrapolating the mesh, from 125 and 256 points, changes that by +0.01 eV. Extrapolating the basis, by runs with harder PAW files and cutoffs of up to 400 eV on a coarser mesh, and by a remainder that is fitted to higher cutoffs in small cells, changes it by −0.01 eV. The numerical error is about ±0.05 eV, mostly from the basis."]}, "run_times": {"this_property": ["G₀W₀@HSE06 quasiparticle energies with their ground state, 3 runs (5 atoms, 255 bands, 100 eV screening cutoff): from 7 s (4 k-points) to 34 s (5×5×5 k-mesh) on 4 vCPUs (Intel Xeon), summing to 63 s.", "G₀W₀@HSE06 quasiparticle energies with their ground state (5 atoms, 256 k-points, 255 bands, 100 eV screening cutoff): 24 s on 16 vCPUs (Intel Xeon).", "HSE06 ground state for G₀W₀, with its SCF unconverged, 3 runs (5 atoms, 4 k-points): 8 to 21 s each on 16 vCPUs (Intel Xeon), summing to 37 s.", "G₀W₀@HSE06 quasiparticle energies with their ground state, 3 runs (5 atoms, 4 k-points): from 61 s (518 bands, 165 eV screening cutoff) to 6.1 min (1,901 bands, 400 eV screening cutoff) on 16 vCPUs, summing to 8.7 min.", "r²SCAN single point with band energies (5 atoms, 256 k-points, bands at 9 k-points): 8 s on 4 vCPUs (AMD EPYC).", "Together these used 2.7 vCPU-hours."]}}